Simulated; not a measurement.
{"formula": "Mg5Au4Al4", "space_group": "I4/m", "property": "relaxed structure and formation energy", "method": {"name": "r²SCAN", "program": "our DFT code", "known_error": "On alloys and other crystals with few anions or none in our tests, it missed measured formation enthalpies by 0.05 eV per atom and volumes by 1.5% on average. Its competing phases and elements may have used any of our builds. Put on one zero, their energies agreed within 0.13 meV per atom in nine of ten, but about one magnetic run in fifty ended in another state."}, "notes": ["A learned potential took the relaxation's first steps, and DFT finished it. No distortion of lower symmetry was looked for, except any that an order of spins or orbitals brings, so the crystal may be unstable against one.", "The values with spin–orbit coupling rest on a further run, with no atom moved. All the others leave it out. In our tests on six compounds, our DFT code and VASP differed by 0.01 eV per atom on average in the coupling's effect on the formation energy.", "The hull is built from a list of measured and predicted phases of these elements, in the same method. Most of those were relaxed by a learned potential and then loosely by DFT, which in a few left the potential's cell as it was.", "In our tests the cohesive energies of 22 transition metals missed by 0.4 eV per atom on average, and a compound carries its elements' errors in proportion.", "The states at the Fermi level are averaged over about 0.1 eV.", "A label such as Mg1 counts that element's sites, in the structure's order.", "The formation energy is relative to hcp Mg, fcc Au and fcc Al.", "Our list of phases has no other structure of this formula, so none was compared."], "structure": {"cell": {"a": 10.886, "c": 4.025}, "sites": [["Mg", "2a", 0, 0, 0], ["Mg", "8h", 0.2993, 0.3673, 0], ["Au", "8h", 0.057, 0.2444, 0], ["Al", "8h", 0.105, 0.5785, 0]], "relaxed_in": "r²SCAN", "before_relaxation": {"source": "a calculated one from the Alexandria database", "space_group": "I4/m", "cell": {"a": 10.968, "c": 4.063}, "sites": [["Mg", "2a", 0, 0, 0], ["Mg", "8h", 0.2993, 0.3685, 0], ["Au", "8h", 0.0591, 0.2436, 0], ["Al", "8h", 0.1048, 0.58, 0]]}}, "values": {"formation_energy_eV_per_atom": -0.428, "energy_above_hull_meV_per_atom": 61, "cohesive_energy_eV_per_atom": 3.24, "band_gap_eV": 0.0, "states_at_fermi_level_per_eV_per_atom": 0.3, "unenhanced_sommerfeld_coefficient_mJ_per_K2_per_mol_of_atoms": 0.71, "density_g_per_cm3": 7.08, "volume_Å3_per_atom": 18.35, "magnetic_order": "none", "formation_energy_with_spin_orbit_eV_per_atom": -0.45, "band_gap_with_spin_orbit_eV": 0.0, "states_at_fermi_level_with_spin_orbit_per_eV_per_atom": 0.3, "dimensions_of_bonding": 3, "is_polar": false, "nearest_neighbours_Å": {"Au–Al": 2.61, "Mg–Au": 2.73}, "neighbours": {"Mg1": "4 Au at 2.73 Å and 8 Mg at 3.30 Å [distorted cuboctahedron]", "Mg2": "5 Au (2 at 2.82, 2 at 2.92 and 1 at 2.96 Å), 4 Al (1 at 3.12 and 3 at 3.15 Å) and 4 Mg (2 at 3.30 and 2 at 3.42 Å)", "Au": "3 Al at 2.61 Å and 6 Mg at 2.73 to 2.96 Å", "Al": "3 Au at 2.61 Å, 5 Al at 2.85 Å and 4 Mg (1 at 3.12 and 3 at 3.15 Å) [distorted cuboctahedron]"}, "shortest_distances_of_other_pairs_Å": {"Au–Au": 3.86}, "lowest_mixture_of_other_formulas": [{"formula": "MgAuAl", "space_group": "Pnma", "share_of_atoms": 0.692, "formation_energy_eV_per_atom": -0.521, "structure_is_by_analogy": true}, {"formula": "Mg3Au", "space_group": "P6_3cm", "share_of_atoms": 0.154, "formation_energy_eV_per_atom": -0.434, "structure_is_from": "the Materials Project"}, {"formula": "MgAuAl2", "space_group": "Cmcm", "share_of_atoms": 0.154, "formation_energy_eV_per_atom": -0.399, "structure_is_by_analogy": true}], "energy_above_that_mixture_meV_per_atom": 61}, "notes_on_the_results": {"notes": ["No lower state came from starting with parallel spins."]}, "run_times": {"relaxation_and_ground_state": ["The learned potential PET-MAD, first guess at the structure, which DFT may not use (13 atoms): 14 s on 4 vCPUs (AMD EPYC).", "Our DFT code, r²SCAN single point, 2 runs (13 atoms): 11 s (160 k-points, light settings) and 18 s (48 k-points, spin-polarised) on 4 vCPUs (AMD EPYC).", "Our DFT code, r²SCAN single point, 3 runs (13 atoms): from 8 s (375 k-points) to 11 s (160 k-points, spin-polarised, light settings) on 16 vCPUs (AMD EPYC), summing to 27 s.", "Our DFT code, r²SCAN relaxation, 2 runs (13 atoms, 5 steps): 8 s (160 k-points) and 15 s (375 k-points) on 16 vCPUs (AMD EPYC).", "Our DFT code, r²SCAN single point with band energies (13 atoms, 180 k-points, bands at 166 k-points): 14 s on 16 vCPUs (AMD EPYC).", "Our DFT code, r²SCAN single point with density of states (13 atoms, 81 k-points, 648-point k-mesh for the density of states): 11 s on 16 vCPUs (AMD EPYC).", "Our DFT code, r²SCAN+SOC single point with density of states (13 atoms, 81 k-points, 648-point k-mesh for the density of states): 24 s on 16 vCPUs (AMD EPYC).", "Together these used 29 vCPU-minutes."]}}